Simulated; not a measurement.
{"formula": "FePd2Se2", "space_group": "Ibam", "property": "magnetic ground state among collinear orders", "method": {"name": "r²SCAN", "program": "dft", "known_error": "On metals of V to Ni other than oxides and halides in our tests, it told rightly whether a magnet has a net moment or is an antiferromagnet in 82 of 96, made strong magnets' net moments 14% too large on average, and gave moments to 13 of 22 that have no magnetic order."}, "notes": ["The moments are spins alone, and a site's is that within a sphere whose radius is about 0.4 of its atom's shortest bond.", "r²SCAN can give a metal moments that are too large, or that the real one lacks, and can choose the wrong order."], "caution": "Some of these results are doubtful; see the notes after them.", "values": {"magnetic_order": "antiferromagnetic", "kind_of_order_is_decided_in_this_method": true, "net_moment_μB_per_formula_unit": 0.0, "site_moments_μB": {"Fe": [2.75, -2.75], "Pd": [0.08, -0.08, 0.04, -0.04]}, "list_of_orders": [{"order": "the ground state's order (spins opposed in half of the Fe–Fe pairs at 2.49 Å, all at 6.06 Å and half at 6.31 Å)", "energy_meV_per_magnetic_atom": -42}, {"order": "spins opposed in half of the Fe–Fe pairs at 2.49 Å, none at 6.06 Å and half at 6.31 Å", "energy_meV_per_magnetic_atom": -7.4}, {"order": "parallel spins", "energy_meV_per_magnetic_atom": 0}, {"order": "spins opposed in all of the Fe–Fe pairs at 2.49 Å, all at 6.06 Å and half at 6.31 Å", "energy_meV_per_magnetic_atom": 7.2}]}, "structure": {"cell": {"a": 6.145, "b": 10.889, "c": 4.985}, "sites": [["Fe", "4a", 0, 0, 0.25], ["Pd", "8j", 0.1248, 0.3907, 0], ["Se", "8j", 0.2184, 0.1453, 0]], "relaxed_in": "r²SCAN", "starting_structure": "a calculated one from the Materials Project"}, "ground_state": {"method": "r²SCAN", "program": "dft", "energy_above_hull_meV_per_atom": 90}, "notes_on_the_results": {"notes": ["By their coarse meshes of k-points, the list's energies can be several meV off.", "Spins are opposed in half of the Fe–Fe pairs at 2.49 Å. The spins form (101) layers 1.9 Å apart, two up and two down.", "This is the lowest state found from nine collinear starts. The list's distances and energies, per Fe, are from rougher runs with fewer k-points, on the structure relaxed from parallel spins. With the two compared states relaxed and with the full k-points, this state lies 85 meV per Fe below parallel spins. The list leaves out further states, from +28 up.", "In its magnetic order, a distortion strains the crystal by up to 0.5% and shifts atoms by up to 0.06 Å, which is averaged out in the structure that is given."]}}